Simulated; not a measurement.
{"material": "amorphous Al₂O₃", "defect": "Si in place of O", "method": "These results are calculated by density functional theory, in the hybrid HSE06 unless a key names another functional. The film is modelled by 6 periodic cells, with no surface, which were chosen from 8 for a low energy and a wide gap. First the learned potential PET-MAD-S 1.6 quenched them from the melt at about 60 K/ps, with springs to keep hot anions from pairing. r²SCAN then aged each by keeping whichever of over 100 local disturbances lowered it, and r²SCAN+rVV10 relaxed it to zero stress. Plain r²SCAN then relaxed its atoms once more. Each site is a random O atom of a cell. The film only relaxes about the defect, and isn't melted or annealed with it, so an impurity that was there during growth may be bonded otherwise. Our plane-wave PAW DFT code relaxed each charge at fixed volume and spin, first in r²SCAN (500 eV) from distorted starts and from the neighbouring charges' structures, and then in HSE06 (450 eV) from the best of those, at the k-point (¼, ¼, ¼), with Γ too for the band edges. Spin–orbit coupling and zero-point motion are left out. Charged cells have Kumagai and Oba's correction, and vertical levels that of Gake et al., both in our own code, with the film's dielectric constants from perturbation theory in r²SCAN, at Γ in one to three of its cells.", "known_error": "In our tests, mostly on vacancies, H and main-group guests in oxides and nitrides, a site's thermodynamic level in HSE06 moved by 0.05 eV in VASP at the same structures (root mean square), by 0.2 in a cell four times as large, and by 0.2 with 60% more starts, which moved a mean of six sites by 0.1. Most hardly moved, and a few by 1 eV or more. Those starts moved HSE06's vertical levels by 0.4 eV, and formation energies in both HSE06 and r²SCAN by 0.2, apart from two sites in Si₃N₄. Where we compared them, HSE06's gaps of such cells lay from about 1.5 eV under measured ones (SiO₂ and AlN) to about 1 over (Nb₂O₅), so whether a level near an edge is in a real film's gap isn't settled.", "check_against_measurements": "In HSE06, eleven vertical levels in amorphous oxides were 0.9 eV from measured absorption, photoemission and detrapping energies (root mean square), which misses our bar of 0.6, though an absorption also has the attraction that these leave out. The error in a change was 1.2 eV, against 2.1 for predicting none. HSE06's thermodynamic levels in two silicate glasses failed against redox potentials in melts: under 80% of pairs were in order, and changes were worse than predicting none. A melt compensates each charge and these cells don't, and the errors follow the defect's charge, by about 1 eV for each unit.", "definitions": "A level is the Fermi level at which two relaxed charges are equal in energy, whatever barrier lies between them. A vertical level keeps the atoms of its first charge, and has no attraction between electron and hole. Each method's edges are its own highest filled and lowest empty levels of the same cell with nothing added. They can be tail states, and they and the film's own traps can lie on the miscoordinated atoms that a fast quench leaves. U is the level at which a charge gains an electron less that at which it loses one. It is given only at sites where every carrier is on or beside the defect, so its mean needn't be the difference of the mean levels. A carrier counts as spread if under about half of it lies in a sphere of 15 atoms' volume. So small a cell can't hold a shallow, hydrogen-like state. A state with no unpaired electron is spin-restricted. Each method has its own state of each charge, which is the lowest that it found, except that one with a spread carrier has to be 0.7 eV lower to count, and one with a carrier trapped elsewhere 0.5 eV. Charges that weren't tried can be lower, as the film itself can trap further carriers. A bond is any contact within 0.45 Å of the covalent radii's sum that no third atom bridges at over 80°. Formation energies have the Fermi level at the method's own valence edge, and exchange atoms with Si and O₂ molecules. They leave out what the glass itself gained, where undoing the defect shows a gain. An atom's spin or share is that in its Voronoi cell.", "charges_tried": ["+2", "+1", "0", "−1", "−2"], "site": "2 of 6", "place_angstrom": [5.94, 1.0, 3.18], "bonds_of_the_O_that_was_there_in_r2scan": "Al at 1.78, Al at 1.78, Al at 2.08 Å", "the_host_cells_atoms_by_number_of_bonds_in_r2scan": {"Al": {"4": 15, "5": 23, "6": 6}, "O": {"3": 53, "4": 13}}, "structure_before_relaxing_made_from_the_r2scan_host": {"lattice_angstrom": [[10.613, 0.201, -0.081], [0.205, 10.437, 0.081], [-0.082, 0.079, 10.507]], "positions_angstrom": {"Al1": [0.09, 1.56, 0.84], "Al2": [10.36, 4.73, 2.03], "Al3": [6.08, 9.12, 5.41], "Al4": [9.08, 7.19, 0.72], "Al5": [10.92, 10.19, 6.19], "Al6": [1.1, 4.56, 4.69], "Al7": [6.62, 8.23, 0.24], "Al8": [9.06, 8.56, 5.36], "Al9": [1.17, 6.33, 0.69], "Al10": [4.14, 3.89, 6.07], "Al11": [7.08, 5.2, 1.77], "Al12": [8.58, 2.74, 2.85], "Al13": [2.58, 0.48, 10.49], "Al14": [9.51, 4.34, 10.03], "Al15": [2.22, 7.5, 3.26], "Al16": [2.23, 0.08, 2.8], "Al17": [2.49, 2.92, 2.47], "Al18": [5.13, 1.25, 6.06], "Al19": [7.21, 7.86, 8.08], "Al20": [0.53, 5.56, 7.91], "Al21": [8.42, 10.6, 7.16], "Al22": [1.73, 3.21, 9.79], "Al23": [7.7, 0.56, 4.2], "Al24": [4.94, 3.39, 0.65], "Al25": [4.23, 6.46, 1.15], "Al26": [4.42, 6.78, 4.52], "Al27": [8.57, 10.39, 1.24], "Al28": [3.4, 0.84, 7.99], "Al29": [3.11, 9.39, 5.75], "Al30": [7.22, 7.48, 3.51], "Al31": [3.38, 5.25, 9.05], "Al32": [4.31, 8.61, 8.99], "Al33": [5.32, 0.55, 1.58], "Al34": [9.28, 2.84, 5.79], "Al35": [1.35, 7.0, 5.89], "Al36": [0.6, 8.96, 0.97], "Al37": [8.89, 1.88, 8.99], "Al38": [0.77, 8.59, 8.83], "Al39": [8.07, 4.79, 7.88], "Al40": [5.87, 0.5, 9.29], "Al41": [1.98, 2.05, 5.36], "Al42": [5.67, 2.74, 3.42], "Al43": [5.21, 6.2, 7.2], "Al44": [8.29, 5.3, 4.63], "O45": [8.32, 8.74, 7.01], "O46": [2.55, 9.13, 3.89], "O47": [5.61, 7.96, 4.1], "O48": [4.9, 7.86, 0.37], "O49": [7.68, 9.16, 4.2], "O50": [2.32, 1.61, 3.64], "O51": [1.3, 4.11, 2.92], "O52": [4.42, 4.56, 7.69], "O53": [2.65, 3.84, 5.13], "O54": [8.09, 3.51, 9.12], "O55": [4.93, 5.49, 5.53], "O56": [3.56, 0.18, 1.6], "O57": [6.92, 5.65, 3.52], "O58": [7.93, 7.68, 9.81], "O59": [6.89, 6.04, 7.9], "O60": [4.64, 10.19, 5.4], "O61": [0.76, 0.08, 1.77], "O62": [8.58, 7.0, 4.72], "O63": [9.1, 1.82, 7.19], "O64": [3.36, 1.94, 6.51], "O65": [9.35, 4.43, 3.54], "O66": [6.83, 9.94, 0.89], "O67": [7.57, 0.63, 8.7], "O68": [8.4, 4.39, 6.17], "O69": [5.33, 2.82, 5.15], "O70": [6.1, 9.01, 8.99], "O71": [10.71, 7.76, 10.08], "O72": [4.14, 6.87, 8.51], "O73": [3.13, 7.54, 5.64], "O74": [3.75, 6.57, 2.88], "O75": [10.49, 2.8, 9.6], "O76": [10.85, 8.54, 5.49], "O77": [1.85, 2.16, 0.93], "O78": [9.48, 8.92, 1.32], "O79": [8.15, 2.31, 4.53], "O80": [1.4, 6.33, 4.22], "O81": [1.78, 4.55, 8.55], "O82": [2.77, 6.14, 10.64], "O83": [0.5, 5.4, 6.19], "O84": [0.35, 2.83, 5.37], "O85": [1.73, 7.82, 1.67], "O86": [5.88, 7.9, 6.69], "O87": [1.59, 0.27, 5.76], "O88": [7.36, 7.29, 1.71], "O89": [10.36, 6.49, 1.81], "O90": [0.6, 4.6, 0.35], "O91": [8.48, 0.91, 2.59], "O92": [5.16, 1.19, 7.84], "O93": [9.6, 5.42, 8.55], "O94": [9.32, 0.88, 0.03], "O95": [9.36, 10.47, 5.44], "O96": [4.26, 3.12, 2.33], "O97": [1.21, 7.22, 7.77], "O98": [6.96, 3.41, 2.33], "O99": [9.81, 3.02, 1.61], "O100": [6.74, 0.37, 5.86], "O101": [2.28, 1.61, 9.1], "O102": [5.49, 5.13, 0.93], "O103": [5.6, 1.76, 0.26], "O104": [8.56, 5.19, 0.74], "O105": [3.3, 9.5, 7.62], "O106": [3.5, 3.78, 10.14], "O107": [4.25, 10.33, 9.73], "O108": [1.6, 9.6, 10.1], "O109": [10.49, 9.99, 7.86], "Si110": [5.94, 1.0, 3.18]}}, "gap_in_hse06_ev": 5.55, "gap_in_r2scan_ev": 4.45, "levels": [{"charges": "+2/+1", "above_valence_edge_in_hse06_ev": 3.98, "below_conduction_edge_in_hse06_ev": 1.57, "above_valence_edge_in_r2scan_ev": 2.95}, {"charges": "+1/0", "above_valence_edge_in_hse06_ev": 3.38, "below_conduction_edge_in_hse06_ev": 2.17, "above_valence_edge_in_r2scan_ev": 2.59}, {"charges": "0/−1", "above_valence_edge_in_hse06_ev": 4.92, "below_conduction_edge_in_hse06_ev": 0.63, "above_valence_edge_in_r2scan_ev": 3.98}, {"charges": "−1/−2", "above_valence_edge_in_hse06_ev": 4.88, "below_conduction_edge_in_hse06_ev": 0.67, "above_valence_edge_in_r2scan_ev": 4.05}, {"charges": "+2/0", "above_valence_edge_in_hse06_ev": 3.68, "below_conduction_edge_in_hse06_ev": 1.87, "above_valence_edge_in_r2scan_ev": 2.77}, {"charges": "0/−2", "above_valence_edge_in_hse06_ev": 4.9, "below_conduction_edge_in_hse06_ev": 0.65, "above_valence_edge_in_r2scan_ev": 4.01}], "vertical_levels": [{"from_charge": "+1", "to_charge": "+2", "above_valence_edge_in_hse06_ev": 1.16, "below_conduction_edge_in_hse06_ev": 4.39}, {"from_charge": "+1", "to_charge": "0", "above_valence_edge_in_hse06_ev": 4.81, "below_conduction_edge_in_hse06_ev": 0.74}, {"from_charge": "0", "to_charge": "+1", "above_valence_edge_in_hse06_ev": 1.96, "below_conduction_edge_in_hse06_ev": 3.59}, {"from_charge": "0", "to_charge": "−1", "above_valence_edge_in_hse06_ev": 6.45, "below_conduction_edge_in_hse06_ev": -0.9, "notes_on_hse06": ["Here it lies within the conduction band."]}, {"from_charge": "−1", "to_charge": "0", "above_valence_edge_in_hse06_ev": 3.48, "below_conduction_edge_in_hse06_ev": 2.07}, {"from_charge": "−1", "to_charge": "−2", "above_valence_edge_in_hse06_ev": 6.74, "below_conduction_edge_in_hse06_ev": -1.18, "notes_on_hse06": ["Here it lies within the conduction band."]}, {"from_charge": "−2", "to_charge": "−1", "above_valence_edge_in_hse06_ev": 2.99, "below_conduction_edge_in_hse06_ev": 2.56}], "u_by_charge_in_hse06_ev": {"+1": -0.6, "0": 1.54, "−1": -0.04}, "states_in_hse06": [{"charge": "+2", "unpaired_electrons": 0, "carriers": "on or beside the defect", "lowest_of_the_charges_tried_at_fermi_levels": "below 3.68 eV", "formation_energy_in_r2scan_ev": 3.1, "correction_included_in_hse06_ev": 0.81, "bonds_of_the_added_Si": "O at 1.71, O at 1.83, Al at 2.35, Al at 2.37 Å", "new_bonds_between_anions": ["O91–Si110 at 1.83 Å", "O103–Si110 at 1.71 Å"], "unpaired_electrons_tried_in_either_method": [0, 2], "starts": {"HSE06": 1, "r²SCAN": 14}, "largest_force_ev_per_angstrom": 0.018, "relaxed_positions_of_atoms_that_moved_over_0.15_angstrom": {"Al7": [6.65, 8.08, 0.17], "Al12": [8.48, 2.94, 2.85], "Al13": [2.44, 0.49, 10.42], "Al16": [1.9, 0.09, 2.84], "Al23": [7.86, 0.5, 4.27], "Al24": [4.9, 3.49, 0.81], "Al27": [8.45, 10.33, 1.05], "Al29": [3.08, 9.49, 5.62], "Al32": [4.46, 8.38, 8.02], "Al33": [4.61, -0.68, 1.14], "Al40": [5.92, 0.21, 9.24], "Al42": [5.51, 2.94, 3.49], "Al43": [5.23, 5.93, 7.23], "O45": [8.2, 8.7, 6.92], "O46": [2.38, 9.16, 3.94], "O48": [5.02, 8.01, 0.9], "O52": [4.46, 4.39, 7.76], "O56": [2.98, -0.19, 1.52], "O58": [7.92, 7.53, 9.73], "O59": [6.93, 6.01, 7.73], "O61": [0.37, 0.1, 1.93], "O66": [6.91, 9.83, 0.4], "O70": [5.95, 8.77, 8.96], "O72": [4.17, 6.72, 8.46], "O79": [8.43, 2.17, 4.41], "O86": [5.67, 7.96, 6.72], "O91": [7.68, 0.82, 2.41], "O92": [5.16, 1.0, 7.83], "O96": [4.11, 3.42, 2.44], "O98": [6.89, 3.58, 2.47], "O103": [5.77, 1.96, 0.71], "O107": [4.36, 10.48, 10.02], "O108": [1.35, 9.71, 10.1], "O109": [10.34, 9.91, 7.83], "Si110": [5.88, 1.04, 2.15]}}, {"charge": "+1", "unpaired_electrons": 1, "carriers": "on or beside the defect", "formation_energy_in_r2scan_ev": 6.05, "correction_included_in_hse06_ev": 0.29, "bonds_of_the_added_Si": "O at 1.88, Al at 2.44, Al at 2.48, Al at 2.74 Å", "new_bonds_between_anions": ["O60–Si110 at 1.88 Å"], "atoms_with_most_spin": [{"atom": "Si110", "spin": 0.57}], "other_minima": [{"uncorrected_energy_over_this_in_hse06_ev": 0.07, "unpaired_electrons": 1}], "unpaired_electrons_tried_in_either_method": [1, 3], "starts": {"HSE06": 2, "r²SCAN": 19}, "largest_force_ev_per_angstrom": 0.016, "relaxed_positions_of_atoms_that_moved_over_0.15_angstrom": {"Al3": [6.33, 9.05, 5.54], "Al13": [2.43, 0.51, 10.35], "Al16": [1.94, 0.09, 2.76], "Al18": [5.26, 1.33, 6.06], "Al23": [7.84, 0.52, 4.26], "Al27": [8.42, 10.42, 1.17], "Al28": [3.47, 0.98, 7.95], "Al29": [3.13, 9.51, 5.58], "Al32": [4.52, 8.45, 8.15], "Al33": [4.69, -0.61, 1.09], "Al38": [0.62, 8.55, 8.87], "Al40": [5.92, 0.85, 9.44], "Al43": [5.19, 6.01, 7.25], "O45": [8.11, 8.66, 6.87], "O47": [5.75, 7.91, 4.27], "O48": [5.02, 8.05, 0.9], "O56": [3.02, -0.15, 1.43], "O60": [4.78, 10.27, 5.08], "O61": [0.42, 0.1, 1.87], "O66": [6.77, 9.96, 0.61], "O70": [5.99, 8.69, 9.05], "O79": [8.28, 2.24, 4.55], "O86": [5.6, 7.97, 6.78], "O91": [8.21, 0.91, 2.55], "O103": [5.86, 2.13, 0.03], "O105": [3.48, 9.69, 7.44], "O107": [4.36, 10.53, 9.93], "O108": [1.36, 9.7, 10.05], "O109": [10.3, 9.86, 7.81], "Si110": [5.28, 0.32, 3.32]}}, {"charge": "0", "unpaired_electrons": 0, "carriers": "on or beside the defect", "lowest_of_the_charges_tried_at_fermi_levels": "above 3.68 eV and below 4.90 eV", "formation_energy_in_r2scan_ev": 8.64, "bonds_of_the_added_Si": "O at 2.13, Al at 2.37, Al at 2.43, Al at 2.50 Å", "other_minima": [{"uncorrected_energy_over_this_in_hse06_ev": 0.35, "unpaired_electrons": 0}], "unpaired_electrons_tried_in_either_method": [0, 2], "starts": {"HSE06": 2, "r²SCAN": 22}, "largest_force_ev_per_angstrom": 0.033, "relaxed_positions_of_atoms_that_moved_over_0.15_angstrom": {"Al8": [9.12, 8.42, 5.43], "Al13": [2.46, 0.5, 10.36], "Al16": [1.95, 0.09, 2.76], "Al27": [8.44, 10.4, 1.14], "Al28": [3.46, 0.98, 7.94], "Al29": [3.1, 9.52, 5.58], "Al32": [4.56, 8.44, 8.05], "Al33": [4.72, -0.57, 1.13], "Al40": [5.92, 0.89, 9.44], "Al42": [5.49, 2.74, 3.37], "Al43": [5.21, 5.98, 7.21], "O48": [5.03, 8.07, 0.92], "O49": [7.87, 9.0, 4.26], "O56": [3.02, -0.18, 1.44], "O60": [4.69, 10.3, 5.13], "O61": [0.44, 0.09, 1.86], "O62": [8.64, 6.85, 4.8], "O66": [6.8, 9.96, 0.58], "O70": [5.98, 8.64, 9.04], "O72": [4.1, 6.77, 8.39], "O79": [8.26, 2.19, 4.53], "O86": [5.68, 8.01, 6.7], "O91": [8.25, 0.88, 2.52], "O96": [4.16, 3.32, 2.29], "O100": [6.78, 0.26, 5.98], "O103": [5.89, 2.19, 0.0], "O105": [3.45, 9.68, 7.46], "O107": [4.4, 10.57, 9.98], "O108": [1.41, 9.68, 10.06], "Si110": [5.48, 0.38, 3.24]}}, {"charge": "−1", "unpaired_electrons": 1, "carriers": "on or beside the defect", "formation_energy_in_r2scan_ev": 12.62, "correction_included_in_hse06_ev": 0.18, "bonds_of_the_added_Si": "Al at 2.30, Al at 2.34, Al at 2.49, Al at 2.66 Å", "atoms_with_most_spin": [{"atom": "Si110", "spin": 0.58}], "unpaired_electrons_tried_in_either_method": [1], "starts": {"HSE06": 1, "r²SCAN": 20}, "largest_force_ev_per_angstrom": 0.029, "relaxed_positions_of_atoms_that_moved_over_0.15_angstrom": {"Al3": [6.09, 9.22, 5.24], "Al16": [1.99, 0.08, 2.8], "Al32": [4.52, 8.42, 8.05], "Al33": [4.74, -0.54, 1.12], "Al40": [5.92, 0.92, 9.44], "Al42": [5.53, 2.72, 3.35], "Al43": [5.22, 5.99, 7.2], "O46": [2.4, 9.17, 3.95], "O47": [5.7, 7.86, 4.16], "O48": [5.04, 8.08, 0.93], "O49": [7.86, 9.02, 4.23], "O56": [3.02, -0.23, 1.46], "O60": [4.59, 10.17, 5.55], "O61": [0.47, 0.1, 1.88], "O62": [8.65, 6.88, 4.81], "O66": [6.86, 9.96, 0.5], "O70": [5.95, 8.64, 9.02], "O72": [4.1, 6.74, 8.4], "O86": [5.67, 7.95, 6.71], "O96": [4.17, 3.34, 2.29], "O103": [5.93, 2.26, -0.07], "O107": [4.42, 10.62, 10.03], "O108": [1.41, 9.69, 10.08], "Si110": [5.53, 0.43, 3.1]}}, {"charge": "−2", "unpaired_electrons": 0, "lowest_of_the_charges_tried_at_fermi_levels": "above 4.90 eV", "formation_energy_in_r2scan_ev": 16.67, "correction_included_in_hse06_ev": 0.55, "bonds_of_the_added_Si": "Al at 2.27, Al at 2.32, Al at 2.49, Al at 2.55, Al at 2.56 Å", "other_minima": [{"uncorrected_energy_over_this_in_hse06_ev": 0.23, "unpaired_electrons": 0}], "unpaired_electrons_tried_in_either_method": [0], "starts": {"HSE06": 2, "r²SCAN": 8}, "largest_force_ev_per_angstrom": 0.037, "relaxed_positions_of_atoms_that_moved_over_0.15_angstrom": {"Al3": [5.99, 9.18, 5.62], "Al13": [2.6, 0.33, 10.12], "Al16": [2.27, 0.1, 2.64], "Al18": [5.3, 1.31, 6.01], "Al21": [8.59, 10.43, 7.22], "Al22": [1.68, 3.3, 9.91], "Al23": [7.8, 0.41, 4.17], "Al28": [3.69, 1.49, 8.09], "Al29": [2.96, 9.38, 5.79], "Al32": [4.37, 8.71, 8.13], "Al33": [5.16, 0.42, 1.37], "Al38": [1.05, 8.56, 8.65], "Al40": [5.99, 0.47, 9.18], "O45": [8.32, 8.56, 6.98], "O47": [5.83, 7.92, 4.36], "O48": [4.98, 7.96, 0.71], "O49": [8.14, 9.03, 3.99], "O56": [3.38, 0.14, 1.22], "O60": [4.54, 9.97, 6.41], "O62": [8.63, 6.86, 4.84], "O64": [3.44, 2.07, 6.45], "O66": [6.84, 10.02, 0.63], "O69": [5.5, 3.01, 5.28], "O71": [10.86, 7.78, 10.02], "O77": [1.75, 2.31, 0.99], "O78": [9.46, 8.93, 1.16], "O79": [8.3, 2.18, 4.52], "O86": [5.7, 7.86, 6.89], "O92": [5.42, 1.58, 7.85], "O96": [4.19, 3.28, 2.37], "O97": [1.13, 7.04, 7.72], "O100": [6.82, 0.19, 6.09], "O101": [2.32, 1.77, 9.1], "O103": [5.46, 1.76, 0.19], "O105": [2.6, 9.03, 7.63], "O107": [4.22, 10.39, 9.18], "Si110": [5.37, 0.39, 3.63]}}]}